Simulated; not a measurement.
{"formula": "BaPbP2O7", "space_group": "Pnma", "property": "effective masses", "method": {"name": "r²SCAN without spin–orbit coupling or phonons, as the bare bands' conductivity masses, averaged over each edge's carriers at 300 K", "program": "The DFT code and BoltzTraP2 26.3.1"}, "notes": ["A carrier's mass is the harmonic mean over directions.", "The distance to the next band is the least at one k-point, among the states within 0.1 eV of the edge.", "Spin–orbit coupling on its heavy atoms can change the masses markedly.", "Values are capped at 50 mₑ. A heavier mass is only rough, and the interpolation's noise can make it far too light.", "Coordinates of k are in the reciprocal axes of the conventional cell.", "The remaining notes are on the crystal's structure and ground state.", "The gap in r²SCAN is typically 20 to 30% too narrow, by our tests.", "With spin–orbit coupling a gap in r²SCAN is usually too narrow, so it needn't be nearer the real one than the gap without."], "caution": "Some of these results are doubtful; see the notes after them.", "structure": {"cell": {"a": 9.132, "b": 5.63, "c": 13.458}, "sites": [["Ba", "4c", 0.1582, 0.25, 0.2397], ["Pb", "4c", 0.1367, 0.25, 0.9116], ["P", "4c", 0.0429, 0.25, 0.6799], ["P", "4c", 0.2827, 0.25, 0.5342], ["O", "4c", 0.1142, 0.25, 0.5704], ["O", "4c", 0.2768, 0.25, 0.4217], ["O", "4c", 0.3785, 0.25, 0.8366], ["O", "8d", 0.0931, 0.0277, 0.735], ["O", "8d", 0.1434, 0.5261, 0.0742]], "relaxed_in": "r²SCAN", "starting_structure": "a calculated one from the Materials Project"}, "values": {"electron_mass_mₑ": 2.1, "electron_masses_by_direction_mₑ": {"along b": 1.4, "along a": 1.5, "along c": 26}, "electron_density_of_states_mass_mₑ": 3.6, "effective_density_of_conduction_states_at_300_K_per_cm3": 1.7e+20, "conduction_bottom_at": "zone-boundary point k = (0.5, 0, 0.5)", "distance_to_the_next_conduction_band_eV": 0.0, "hole_mass_mₑ": 5.8, "hole_masses_by_direction_mₑ": {"along a": 3.9, "along b": 4.1, "along c": "over 50"}, "hole_density_of_states_mass_mₑ": 6.6, "effective_density_of_valence_states_at_300_K_per_cm3": 4.3e+20, "valence_top_at": "Γ", "distance_to_the_next_valence_band_eV": 0.0}, "ground_state": {"method": "r²SCAN", "program": "dft", "energy_above_hull_meV_per_atom": 0, "magnetic_order": "none"}, "notes_on_the_results": {"notes": ["Two bands meet at the conduction bottom, to within 5 meV.", "Holes, whose edge lies at Γ: 3.87 mₑ along a, 4.07 along b and 110 along c, with a harmonic mean of 5.85. Their density-of-states mass, with all bands and valleys, is 6.61 mₑ. At the edge's own wavevector, the next band lies 0.01 eV lower. Among the states within 0.1 eV of the edge, that vertical distance falls to zero.", "HSE06 puts the valence top at zone-boundary point k = (0, 0.5, 0), so the holes' masses may differ from these.", "The remaining notes are on the crystal's structure and ground state.", "The ground state's band edges weren't searched for again with spin–orbit coupling, so its gap with that may be too wide."], "on_the_method": {"known_error": "We have no test on bands as narrow as its holes', whose masses depend strongly on the functional, and whose real carriers often hop as small polarons."}}, "run_times": {"this_property": ["r²SCAN single point with band energies, 5 runs (44 atoms, 16 k-points): from 19 s (bands at 26 k-points) to 2.0 min (bands at 320 k-points) on 16 vCPUs (AMD EPYC), summing to 5.0 min.", "BoltzTraP2, band interpolation and Boltzmann transport (44 atoms, 18 bands, 226 irreducible k-points): 5 s on 4 vCPUs (AMD EPYC).", "Together these used 80 vCPU-minutes."]}}